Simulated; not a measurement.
{"material": "amorphous SiO₂/largely crystalline HfO₂ with an oxide layer of 50% Gd and 50% Tm", "family": "dipole layers between amorphous silica and largely crystalline hafnia", "design": {"dopant": "Tm", "codopant": "Gd", "share": 50}, "added_cations_1e14_per_cm2": {"Gd": 3.63, "Tm": 3.63}, "method": "Learned potentials made this structure. NEP89 quenched the two films, and PET-MAD relaxed them, and then, with every mass set to 25 u, melted the middle of the stack at 5000 K, held it at 3200 K for 4.5 ps, cooled it to 1400 K in 9 ps and then to 100 K, and relaxed it. r²SCAN in VASP at 420 eV (PAW, Γ point, dipole correction) then relaxed it for up to 12 steps, towards 0.12 eV/Å. Atoms tagged 0 stayed where the potentials put them, and those tagged 2 moved as one body. A threshold shift is the vacuum step of a blank, which is the same stack with a layer of HfO₂, less this stack's. The learned potential is poor for open 4f shells, so it melted Y in place of Gd, and only the DFT relaxation tells the two apart. There Gd is trivalent, with its 4f electrons held in the core, so their levels are left out of the gap. The learned potential is poor for open 4f shells, so it melted Lu in place of Tm, and only the DFT relaxation tells the two apart. There Tm is trivalent, with its 4f electrons held in the core, so their levels are left out of the gap. Our DFT code has no PAW file of Eu, Gd or Yb with 4f in the core, so VASP calculated these cells. The undoped ones are our DFT code's.", "check_against_measurements": "This method missed its check: for six elements, differences between mean shifts were 0.32 V off, where 0.25 was allowed and predicting no change gives 0.44. That supports a large change's direction, and not its size. The other quantities are unchecked. Measured with Gd alone, in other stacks: about −0.35 V from a cap of unknown dose, though +0.11 V without the gate's silicon overlayer (Caraveo-Frescas et al., Applied Physics Letters, 2012). No measured shift was compared for Tm.", "limits": "There is no silicon channel, gate metal or fixed charge, and the layer was put at the interface by hand. The potentials have no explicit long-range electrostatics. PET-MAD's energies favour large dipoles more than r²SCAN's do, so it probably exaggerates differences between layers. The slab's free faces can set its gap. The melt's height is fixed by an assumed volume for each oxide, which the added thickness mostly repeats.", "note": "This is one small glass. Its step scatters from glass to glass by 0.6 to 1.2 V, depending on the layer, so only the mean of many is a prediction. A state's shares are of its weight inside VASP's PAW spheres, and another division would give other shares.", "caution": "Some of these results are doubtful; see the notes after them.", "zero_of_the_shifts": "The blank only adds HfO₂ to HfO₂, which should shift nothing, yet its vacuum step lies 0.26 ± 0.05 V from that of the stack with no layer, for an unknown cause. So the zero of these shifts is unsure by about that much, and those from the blank were mostly more negative than the measured ones.", "threshold_shift_of_all_cells_V": {"mean": -0.281, "standard_error": 0.082, "cells": 128, "mean_from_the_stack_with_no_layer": -0.016}, "r2SCAN": {"vacuum_step_hafnia_less_silica_eV": -2.223, "slab_gap_eV": 3.632, "highest_filled_state_shares": {"Si": 0.02, "O": 0.95, "Hf": 0.0, "Gd": 0.03, "Tm": 0.0}, "lowest_empty_state_shares": {"Si": 0.0, "O": 0.14, "Hf": 0.86, "Gd": 0.0, "Tm": 0.0}, "threshold_shift_V": 0.202, "largest_force_left_eV_per_angstrom": 0.127, "dopants": {"Gd": {"effective_coordination_number": 5.02, "oxygen_bond_angstrom": 2.286, "share_of_its_oxygens_on_Si": 0.45, "share_of_its_oxygens_on_Hf": 0.59}, "Tm": {"effective_coordination_number": 5.36, "oxygen_bond_angstrom": 2.204, "share_of_its_oxygens_on_Si": 0.52, "share_of_its_oxygens_on_Hf": 0.52}}, "Si_O_Si_bridges": 41, "oxygens_on_one_Si": 14, "O_O_bonds": 0}, "structure_from_the_learned_potentials": {"cell_angstrom": [10.5, 10.5, 29.0], "elements": "Si O O Si O O Si O O O O O O O O O O O Si Si O Si O O O O Si Si O O Si O O Si Si O Si O Si Si O O O O Si Si O O O O O O O Si Si O O O Si Si Si O O Si O O O Si O O O Si O Hf Hf O Hf O O O Hf O O Hf O O O O O O Hf Hf Hf O O O O Hf O Hf Hf O O Hf Hf O O Hf O Hf Hf O Hf O Hf O Hf O O O O O Hf O O Hf O O O Hf O O O O O O O O O O O Hf O Hf Gd O O O O O Tm Gd Gd Tm Tm O O Tm O O O O Gd O", "tags": "11011001011100100110111101100100010001010000011110010010001101101000101011122212211221222112121122221112122112222112111122112212112121122122111211111111111111111111", "positions_angstrom": [[4.195, 9.86, 11.473], [4.08, 6.436, 9.774], [6.627, 9.704, 5.392], [1.129, 4.93, 12.005], [9.563, 3.651, 15.329], [6.718, 4.893, 7.586], [4.509, 2.993, 8.299], [5.944, 2.787, 9.021], [7.6, 8.615, 7.684], [10.288, 1.23, 12.675], [5.252, 5.855, 11.95], [7.39, 9.597, 10.218], [5.556, 5.339, 5.249], [1.045, 4.351, 5.91], [4.199, 9.879, 9.883], [8.348, 3.036, 8.25], [1.243, 9.675, 5.523], [6.783, 4.874, 10.097], [1.877, 7.939, 11.777], [0.204, 8.68, 6.3], [3.43, 8.506, 11.959], [7.255, 9.98, 11.773], [3.582, 0.549, 12.356], [1.272, 8.207, 10.281], [4.457, 6.346, 7.369], [2.164, 3.877, 12.761], [8.24, 8.772, 14.559], [7.862, 9.688, 6.469], [9.864, 2.401, 6.213], [1.773, 1.92, 10.59], [4.021, 10.445, 8.409], [7.293, 3.114, 5.801], [2.915, 6.08, 5.276], [0.776, 2.929, 9.865], [3.371, 5.82, 8.431], [4.822, 3.277, 6.72], [7.117, 3.914, 8.83], [10.289, 5.152, 12.827], [1.555, 5.878, 6.165], [5.616, 6.068, 10.42], [3.652, 4.265, 8.849], [3.831, 10.454, 5.288], [1.917, 5.953, 7.747], [3.85, 1.557, 8.498], [6.113, 4.17, 6.248], [9.612, 1.02, 11.19], [6.484, 7.318, 9.82], [1.026, 8.66, 12.904], [5.683, 9.835, 12.146], [1.891, 1.73, 6.142], [5.171, 9.845, 7.427], [9.778, 2.35, 10.294], [8.015, 0.734, 6.958], [0.844, 2.901, 6.646], [2.216, 6.979, 15.926], [9.223, 9.119, 5.791], [2.683, 10.059, 7.573], [0.941, 3.118, 8.26], [10.476, 8.828, 9.515], [7.632, 8.288, 9.284], [2.395, 0.167, 6.087], [6.984, 8.147, 15.32], [8.033, 0.93, 11.755], [8.362, 2.306, 6.779], [10.099, 10.225, 10.312], [4.749, 7.971, 5.37], [0.517, 7.113, 5.908], [4.431, 6.442, 5.754], [9.172, 7.847, 9.626], [0.293, 8.938, 7.907], [0.882, 4.445, 10.479], [5.069, 9.499, 5.828], [10.113, 5.277, 18.129], [6.376, 2.144, 19.618], [8.859, 0.313, 17.53], [3.852, 9.097, 21.932], [4.97, 7.349, 22.22], [6.334, 0.346, 23.693], [0.26, 7.412, 19.676], [3.851, 5.602, 21.932], [4.967, 0.348, 22.218], [7.602, 0.505, 19.126], [2.182, 0.731, 19.067], [7.633, 9.091, 23.321], [3.852, 2.1, 21.93], [2.825, 8.847, 18.634], [9.102, 5.595, 21.932], [6.379, 2.092, 21.734], [8.777, 0.342, 23.743], [5.407, 8.915, 18.096], [6.506, 6.266, 16.118], [2.384, 9.096, 23.325], [9.541, 7.334, 17.889], [3.528, 3.85, 23.744], [4.693, 0.562, 16.094], [7.627, 3.786, 19.052], [8.777, 3.84, 23.742], [4.967, 3.85, 22.218], [8.782, 7.344, 23.749], [7.63, 2.091, 23.319], [5.731, 2.377, 15.888], [8.95, 10.188, 15.279], [7.826, 1.809, 16.569], [2.382, 2.098, 23.32], [4.064, 7.342, 18.589], [1.086, 3.848, 23.694], [9.104, 9.091, 21.931], [1.1, 9.415, 19.461], [9.938, 2.065, 17.971], [10.221, 7.343, 22.224], [10.217, 3.843, 22.219], [1.133, 9.087, 21.741], [7.632, 5.592, 23.321], [5.202, 6.123, 14.794], [6.803, 8.986, 19.462], [3.534, 7.35, 23.751], [0.777, 2.123, 19.479], [2.949, 5.929, 19.407], [5.618, 5.916, 17.974], [8.124, 8.888, 17.855], [6.38, 9.09, 21.737], [6.34, 7.344, 23.694], [1.043, 5.336, 19.555], [1.952, 3.617, 18.695], [6.336, 3.846, 23.692], [2.382, 5.598, 23.324], [10.321, 0.347, 20.13], [1.129, 2.092, 21.736], [8.554, 6.086, 16.491], [8.739, 3.83, 17.137], [6.38, 5.593, 21.736], [6.875, 4.194, 16.304], [1.13, 5.592, 21.738], [7.936, 7.051, 19.431], [10.396, 3.814, 20.23], [3.528, 0.349, 23.743], [9.101, 2.091, 21.928], [5.232, 0.365, 20.059], [1.09, 7.343, 23.699], [1.086, 0.348, 23.694], [0.044, 9.476, 17.74], [6.683, 5.494, 19.695], [5.233, 3.922, 20.09], [10.218, 0.342, 22.219], [3.851, 10.056, 14.445], [5.138, 2.241, 18.054], [4.168, 3.572, 15.764], [1.941, 0.489, 14.53], [5.393, 7.324, 20.15], [3.323, 6.388, 16.924], [0.672, 9.31, 14.83], [8.607, 1.84, 14.273], [3.849, 5.283, 13.463], [10.231, 5.732, 14.807], [1.883, 1.756, 12.687], [2.067, 6.314, 11.981], [1.95, 5.932, 14.732], [4.094, 0.208, 18.182], [0.704, 7.188, 16.544], [7.967, 9.196, 12.999], [2.651, 8.463, 15.406], [9.508, 7.782, 14.57], [3.87, 4.198, 17.859], [6.533, 2.004, 14.145]]}, "structure_after_r2SCAN": {"cell_angstrom": [10.5, 10.5, 29.0], "elements": "Si O O Si O O Si O O O O O O O O O O O Si Si O Si O O O O Si Si O O Si O O Si Si O Si O Si Si O O O O Si Si O O O O O O O Si Si O O O Si Si Si O O Si O O O Si O O O Si O Hf Hf O Hf O O O Hf O O Hf O O O O O O Hf Hf Hf O O O O Hf O Hf Hf O O Hf Hf O O Hf O Hf Hf O Hf O Hf O Hf O O O O O Hf O O Hf O O O Hf O O O O O O O O O O O Hf O Hf Gd O O O O O Tm Gd Gd Tm Tm O O Tm O O O O Gd O", "tags": "11011001011100100110111101100100010001010000011110010010001101101000101011122212211221222112121122221112122112222112111122112212112121122122111211111111111111111111", "positions_angstrom": [[4.252, 9.962, 11.431], [4.134, 6.421, 9.772], [6.627, 9.704, 5.392], [1.198, 5.103, 11.893], [9.647, 4.072, 15.104], [6.718, 4.893, 7.586], [4.509, 2.993, 8.299], [5.936, 2.804, 9.042], [7.6, 8.615, 7.684], [10.363, 1.311, 12.608], [5.364, 5.84, 11.966], [7.379, 9.705, 10.144], [5.556, 5.339, 5.249], [1.045, 4.351, 5.91], [4.228, 9.844, 9.859], [8.348, 3.036, 8.25], [1.243, 9.675, 5.523], [6.843, 4.898, 10.085], [1.921, 8.048, 11.829], [0.204, 8.68, 6.3], [3.452, 8.672, 12.02], [7.303, 10.138, 11.683], [3.689, 0.722, 12.238], [1.287, 8.384, 10.354], [4.457, 6.346, 7.369], [2.116, 4.018, 12.733], [8.278, 9.18, 14.495], [7.862, 9.688, 6.469], [9.864, 2.401, 6.213], [1.798, 2.009, 10.569], [4.021, 10.445, 8.409], [7.293, 3.114, 5.801], [2.915, 6.08, 5.276], [0.821, 3.038, 9.851], [3.371, 5.82, 8.431], [4.822, 3.277, 6.72], [7.117, 3.914, 8.83], [10.324, 5.464, 12.623], [1.555, 5.878, 6.165], [5.671, 6.082, 10.422], [3.652, 4.265, 8.849], [3.831, 10.454, 5.288], [1.917, 5.953, 7.747], [3.85, 1.557, 8.498], [6.113, 4.17, 6.248], [9.665, 1.142, 11.122], [6.533, 7.359, 9.87], [1.059, 8.604, 13.048], [5.745, 9.948, 12.121], [1.891, 1.73, 6.142], [5.171, 9.845, 7.427], [9.817, 2.527, 10.316], [8.015, 0.734, 6.958], [0.844, 2.901, 6.646], [2.338, 7.217, 15.758], [9.223, 9.119, 5.791], [2.683, 10.059, 7.573], [0.941, 3.118, 8.26], [10.495, 8.918, 9.517], [7.646, 8.341, 9.29], [2.395, 0.167, 6.087], [6.966, 8.567, 15.186], [8.068, 1.094, 11.642], [8.362, 2.306, 6.779], [10.106, 10.367, 10.21], [4.749, 7.971, 5.37], [0.517, 7.113, 5.908], [4.431, 6.442, 5.754], [9.189, 7.95, 9.681], [0.293, 8.938, 7.907], [0.986, 4.573, 10.383], [5.069, 9.499, 5.828], [10.22, 5.661, 17.874], [6.518, 2.538, 19.344], [8.991, 0.756, 17.284], [4.013, 9.503, 21.638], [5.13, 7.754, 21.927], [6.495, 0.752, 23.399], [0.361, 7.844, 19.351], [4.011, 6.008, 21.639], [5.128, 0.753, 21.924], [7.72, 0.924, 18.867], [2.284, 1.147, 18.752], [7.794, 9.497, 23.028], [4.013, 2.505, 21.637], [2.961, 9.237, 18.432], [9.263, 6.0, 21.639], [6.539, 2.497, 21.441], [8.938, 0.747, 23.45], [5.539, 9.284, 17.862], [6.522, 6.624, 15.851], [2.545, 9.502, 23.032], [9.619, 7.671, 17.581], [3.689, 4.255, 23.451], [4.881, 0.899, 15.883], [7.724, 4.192, 18.766], [8.938, 4.246, 23.448], [5.128, 4.256, 21.925], [8.942, 7.749, 23.456], [7.79, 2.497, 23.025], [5.861, 2.698, 15.648], [8.925, 10.627, 15.135], [7.911, 2.254, 16.358], [2.542, 2.504, 23.027], [4.17, 7.712, 18.361], [1.246, 4.254, 23.401], [9.264, 9.497, 21.638], [1.201, 9.834, 19.108], [10.062, 2.496, 17.693], [10.382, 7.749, 21.93], [10.378, 4.249, 21.925], [1.293, 9.492, 21.448], [7.793, 5.998, 23.028], [5.029, 6.699, 14.73], [6.944, 9.382, 19.194], [3.694, 7.756, 23.458], [0.901, 2.544, 19.19], [3.071, 6.379, 19.285], [5.729, 6.324, 17.72], [8.328, 9.322, 17.676], [6.541, 9.495, 21.444], [6.501, 7.749, 23.401], [1.173, 5.763, 19.282], [2.064, 4.055, 18.445], [6.496, 4.252, 23.399], [2.542, 6.004, 23.031], [10.45, 0.756, 19.828], [1.289, 2.497, 21.443], [8.582, 6.406, 16.317], [8.813, 4.251, 16.886], [6.54, 5.999, 21.443], [6.909, 4.586, 15.992], [1.29, 5.998, 21.445], [8.052, 7.431, 19.153], [10.539, 4.225, 19.953], [3.688, 0.755, 23.449], [9.262, 2.496, 21.635], [5.369, 0.779, 19.802], [1.251, 7.748, 23.406], [1.247, 0.754, 23.4], [0.238, 9.985, 17.337], [6.81, 5.908, 19.42], [5.371, 4.319, 19.811], [10.378, 0.748, 21.926], [4.117, 10.167, 14.315], [5.278, 2.606, 17.797], [4.286, 3.896, 15.45], [2.158, 0.667, 14.47], [5.532, 7.707, 19.882], [3.331, 6.606, 16.844], [0.814, 9.604, 14.915], [8.708, 2.256, 14.025], [3.953, 5.282, 13.507], [10.306, 6.125, 14.564], [1.973, 1.887, 12.65], [2.187, 6.431, 11.887], [2.019, 6.119, 14.632], [4.221, 0.577, 17.941], [0.835, 7.552, 16.354], [8.082, 9.378, 12.884], [2.841, 8.693, 15.325], [9.524, 8.199, 14.729], [4.013, 4.543, 17.639], [6.607, 2.354, 13.904]]}, "notes_on_the_results": {"known_limit": "Where our DFT code holds a lanthanide's 4f shell in the core, it uses pslibrary's PAW files with an added f projector. That projector was set by agreement with VASP, so a repeat in VASP isn't wholly independent. "}, "run_times": ["melt and quench of 2 cells with the learned potential PET-MAD, 64 runs (164 atoms): 3,252 to 5,712 s each on 4 vCPUs (AMD EPYC, Intel Xeon).", "r²SCAN relaxation in VASP, 128 runs (164 atoms): 1,380 to 11,804 s each on 16 vCPUs (AMD EPYC, Intel Xeon).", "HSE06 single point in VASP, 4 runs (164 atoms): 1,364 to 2,276 s each on 16 vCPUs (AMD EPYC)."]}